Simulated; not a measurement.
{"formula": "LaYbO3", "space_group": "Pnma", "property": "infrared spectrum", "method": {"name": "r²SCAN, from the harmonic vibrations at Γ and the Born charges, with those charges from Berry phases, and with the electronic permittivity in HSE06", "program": "dft", "known_error": "In our tests of r²SCAN on 200 measured infrared and Raman lines of 41 crystals, half of the frequencies were within 1.6% and nine in ten within 7%, soft ones worst, but no intensity was compared with a measurement; none of those tests was on a magnet."}, "notes": ["In our tests HSE06's electronic permittivity was 5% below the measured one in MnO, and 7 to 25% below PBEsol+U's in four oxides.", "By symmetry, the optical modes are 7Ag + 5B1g + 7B2g + 5B3g, seen in Raman spectra alone; 9B1u + 7B2u + 9B3u, seen in infrared spectra alone; and 8Au, seen in neither.", "Only a few kinds of bond are examined in naming a mode's motion, so it may also stretch others.", "The magnetic order has less symmetry than the atoms, and the modes are averaged over its domains, so any splitting that it causes is left out.", "The lines are at their harmonic, transverse frequencies. Stability away from Γ wasn't calculated. Intensities are areas, averaged over directions and for a mole of the formula as it's written. A relative one has the largest as 100, and is null where symmetry forbids the line. Brackets give the direction of the field that is absorbed. Only the main shares of the kinetic energy are given.", "The values leave out spin–orbit coupling.", "The remaining notes are on the crystal's structure and ground state.", "r²SCAN binds trivalent Yb too weakly, by about 0.6 eV for each Yb atom beyond its usual error, and divalent YbCl₂ by 0.4, in our tests against measurement. It also puts Yb's filled 4f levels too high, which narrows the gap of a compound of divalent Yb or closes it.", "Beside the open 4f shell of trivalent Ce, Eu or Yb, the gap in r²SCAN usually opens at the 4f levels, and was 4 to 8 times too narrow in our tests on five oxides.", "With spin–orbit coupling a gap in r²SCAN is usually too narrow, so it needn't be nearer the real one than the gap without.", "r²SCAN can choose the wrong magnetic order, or give one to a crystal that really has none."], "caution": "Some of these results are doubtful; see the notes after them.", "structure": {"cell": {"a": 6.015, "b": 8.406, "c": 5.835}, "sites": [["La", "4c", 0.0491, 0.25, 0.4845], ["Yb", "4a", 0, 0, 0], ["O", "4c", 0.4452, 0.25, 0.6225], ["O", "8d", 0.1975, 0.5658, 0.6966]], "relaxed_in": "r²SCAN", "starting_structure": "a calculated one from the Materials Project"}, "values": {"infrared_active_lines": 25, "strongest_line_cm-1": 226, "its_intensity_km_per_mol": 709, "total_intensity_km_per_mol": 4535, "highest_polar_longitudinal_frequency_cm-1": 612, "lines": [{"frequency_cm-1": 75, "symmetry": "Au", "relative_intensity": null, "raman_active": false, "kinetic_energy": "Yb 45%, La 33%, O 22%"}, {"frequency_cm-1": 78, "symmetry": "B3u (∥ a)", "relative_intensity": 3, "raman_active": false, "kinetic_energy": "La 52%, Yb 42%"}, {"frequency_cm-1": 83, "symmetry": "B2u (∥ b)", "relative_intensity": 20, "raman_active": false, "kinetic_energy": "Yb 47%, O 41%"}, {"frequency_cm-1": 88, "symmetry": "B1u (∥ c)", "relative_intensity": 2, "raman_active": false, "kinetic_energy": "La 55%, Yb 42%"}, {"frequency_cm-1": 100, "symmetry": "B3g", "relative_intensity": null, "raman_active": true, "kinetic_energy": "La 84%, O 16%"}, {"frequency_cm-1": 103, "symmetry": "Ag", "relative_intensity": null, "raman_active": true, "kinetic_energy": "La 90%"}, {"frequency_cm-1": 106, "symmetry": "Au", "relative_intensity": null, "raman_active": false, "kinetic_energy": "Yb 66%, La 32%"}, {"frequency_cm-1": 110, "symmetry": "Ag", "relative_intensity": null, "raman_active": true, "kinetic_energy": "La 66%, O 34%"}, {"frequency_cm-1": 111, "symmetry": "B2g", "relative_intensity": null, "raman_active": true, "kinetic_energy": "La 98%"}, {"frequency_cm-1": 112, "symmetry": "B1g", "relative_intensity": null, "raman_active": true, "kinetic_energy": "La 55%, O 45%"}, {"frequency_cm-1": 114, "symmetry": "B2u (∥ b)", "relative_intensity": 12, "raman_active": false, "kinetic_energy": "Yb 59%, La 30%"}, {"frequency_cm-1": 119, "symmetry": "Au", "relative_intensity": null, "raman_active": false, "kinetic_energy": "Yb 63%, La 31%"}, {"frequency_cm-1": 127, "symmetry": "B1u (∥ c)", "relative_intensity": 31, "raman_active": false, "kinetic_energy": "La 45%, Yb 32%, O 23%"}, {"frequency_cm-1": 137, "symmetry": "B3u (∥ a)", "relative_intensity": 19, "raman_active": false, "kinetic_energy": "La 53%, Yb 38%"}, {"frequency_cm-1": 143, "symmetry": "B3u (∥ a)", "relative_intensity": 4, "raman_active": false, "kinetic_energy": "Yb 81%, O 16%"}, {"frequency_cm-1": 146, "symmetry": "B2g", "relative_intensity": null, "raman_active": true, "kinetic_energy": "La 97%"}, {"frequency_cm-1": 154, "symmetry": "B1u (∥ c)", "relative_intensity": 5, "raman_active": false, "kinetic_energy": "Yb 91%"}, {"frequency_cm-1": 165, "symmetry": "Au", "relative_intensity": null, "raman_active": false, "kinetic_energy": "Yb 58%, O 42%"}, {"frequency_cm-1": 166, "symmetry": "B2u (∥ b)", "relative_intensity": 20, "raman_active": false, "kinetic_energy": "Yb 77%, O 22%"}, {"frequency_cm-1": 168, "symmetry": "B1g", "relative_intensity": null, "raman_active": true, "kinetic_energy": "O 66%, La 34%"}, {"frequency_cm-1": 179, "symmetry": "Au", "relative_intensity": null, "raman_active": false, "kinetic_energy": "Yb 60%, O 38%"}, {"frequency_cm-1": 198, "symmetry": "B2u (∥ b)", "relative_intensity": 18, "raman_active": false, "kinetic_energy": "Yb 60%, O 25%, La 15%"}, {"frequency_cm-1": 202, "symmetry": "Ag", "relative_intensity": null, "raman_active": true, "kinetic_energy": "O 58%, La 42%"}, {"frequency_cm-1": 202, "symmetry": "B1u (∥ c)", "relative_intensity": 37, "raman_active": false, "kinetic_energy": "O 49%, Yb 36%"}, {"frequency_cm-1": 207, "symmetry": "B3u (∥ a)", "relative_intensity": 13, "raman_active": false, "kinetic_energy": "Yb 41%, O 38%, La 20%"}, {"frequency_cm-1": 219, "symmetry": "B1u (∥ c)", "relative_intensity": 34, "raman_active": false, "kinetic_energy": "Yb 39%, La 35%, O 27%"}, {"frequency_cm-1": 226, "symmetry": "B3u (∥ a)", "relative_intensity": 100, "raman_active": false, "kinetic_energy": "O 69%, Yb 19%"}, {"frequency_cm-1": 242, "symmetry": "B3u (∥ a)", "relative_intensity": 7, "raman_active": false, "kinetic_energy": "O 62%, Yb 20%, La 18%"}, {"frequency_cm-1": 245, "symmetry": "B2g", "relative_intensity": null, "raman_active": true, "kinetic_energy": "O 97%"}, {"frequency_cm-1": 254, "symmetry": "B3g", "relative_intensity": null, "raman_active": true, "kinetic_energy": "O 84%, La 16%"}, {"frequency_cm-1": 264, "symmetry": "Ag", "relative_intensity": null, "raman_active": true, "kinetic_energy": "O 99%"}, {"frequency_cm-1": 294, "symmetry": "B1u (∥ c)", "relative_intensity": 0, "raman_active": false, "kinetic_energy": "O 92%"}, {"frequency_cm-1": 297, "symmetry": "Au", "relative_intensity": null, "raman_active": false, "kinetic_energy": "O 94%"}, {"frequency_cm-1": 299, "symmetry": "B2u (∥ b)", "relative_intensity": 98, "raman_active": false, "kinetic_energy": "O 92%"}, {"frequency_cm-1": 309, "symmetry": "B2g", "relative_intensity": null, "raman_active": true, "kinetic_energy": "O 99%"}, {"frequency_cm-1": 325, "symmetry": "B1u (∥ c)", "relative_intensity": 99, "raman_active": false, "kinetic_energy": "O 94%"}, {"frequency_cm-1": 332, "symmetry": "B1g", "relative_intensity": null, "raman_active": true, "kinetic_energy": "O 93%"}, {"frequency_cm-1": 338, "symmetry": "B3u (∥ a)", "relative_intensity": 20, "raman_active": false, "kinetic_energy": "O 95%"}, {"frequency_cm-1": 362, "symmetry": "Ag", "relative_intensity": null, "raman_active": true, "kinetic_energy": "O 99%"}, {"frequency_cm-1": 375, "symmetry": "B3g", "relative_intensity": null, "raman_active": true, "kinetic_energy": "O 100%"}, {"frequency_cm-1": 381, "symmetry": "B2g", "relative_intensity": null, "raman_active": true, "kinetic_energy": "O 99%"}, {"frequency_cm-1": 398, "symmetry": "Au", "relative_intensity": null, "raman_active": false, "kinetic_energy": "O 97%", "motion": "stretches Yb–O"}, {"frequency_cm-1": 400, "symmetry": "Ag", "relative_intensity": null, "raman_active": true, "kinetic_energy": "O 100%"}, {"frequency_cm-1": 424, "symmetry": "B2u (∥ b)", "relative_intensity": 18, "raman_active": false, "kinetic_energy": "O 99%", "motion": "stretches Yb–O"}, {"frequency_cm-1": 436, "symmetry": "B2u (∥ b)", "relative_intensity": 1, "raman_active": false, "kinetic_energy": "O 97%", "motion": "stretches Yb–O"}, {"frequency_cm-1": 438, "symmetry": "B3g", "relative_intensity": null, "raman_active": true, "kinetic_energy": "O 100%", "motion": "stretches Yb–O"}, {"frequency_cm-1": 438, "symmetry": "B1u (∥ c)", "relative_intensity": 5, "raman_active": false, "kinetic_energy": "O 99%", "motion": "stretches Yb–O"}, {"frequency_cm-1": 445, "symmetry": "B3u (∥ a)", "relative_intensity": 50, "raman_active": false, "kinetic_energy": "O 98%", "motion": "stretches Yb–O"}, {"frequency_cm-1": 452, "symmetry": "Au", "relative_intensity": null, "raman_active": false, "kinetic_energy": "O 98%", "motion": "stretches Yb–O"}, {"frequency_cm-1": 461, "symmetry": "B1g", "relative_intensity": null, "raman_active": true, "kinetic_energy": "O 100%", "motion": "stretches Yb–O"}, {"frequency_cm-1": 465, "symmetry": "B3u (∥ a)", "relative_intensity": 8, "raman_active": false, "kinetic_energy": "O 94%"}, {"frequency_cm-1": 466, "symmetry": "Ag", "relative_intensity": null, "raman_active": true, "kinetic_energy": "O 100%", "motion": "stretches Yb–O"}, {"frequency_cm-1": 482, "symmetry": "B1u (∥ c)", "relative_intensity": 16, "raman_active": false, "kinetic_energy": "O 98%", "motion": "stretches Yb–O"}, {"frequency_cm-1": 486, "symmetry": "B2g", "relative_intensity": null, "raman_active": true, "kinetic_energy": "O 100%"}, {"frequency_cm-1": 559, "symmetry": "B1g", "relative_intensity": null, "raman_active": true, "kinetic_energy": "O 97%", "motion": "stretches Yb–O"}, {"frequency_cm-1": 610, "symmetry": "B2g", "relative_intensity": null, "raman_active": true, "kinetic_energy": "O 100%", "motion": "stretches Yb–O"}, {"frequency_cm-1": 611, "symmetry": "B3g", "relative_intensity": null, "raman_active": true, "kinetic_energy": "O 100%", "motion": "stretches Yb–O"}]}, "ground_state": {"method": "r²SCAN", "program": "dft", "energy_above_hull_meV_per_atom": 0, "magnetic_order": "ferromagnetic", "kind_of_order_is_decided_in_this_method": false}, "notes_on_the_results": {"notes": ["The second strongest line, at 325 cm⁻¹, is 99% as strong as the strongest, so a small error could make them change places.", "The Born charges, as means over directions and each element's atoms, are 4.17 for La, 3.75 for Yb and −2.64 for O. A line's dipole needn't follow from the mean Born charges, since their principal values run from −3.14 to −2.03 for O.", "The remaining notes are on the crystal's structure and ground state.", "The crystal's relaxation began in space group Pna2_1 with 20 atoms in the primitive cell, and ended within 0.03 Å of the higher symmetry of space group Pnma.", "The magnetic order is undecided, since the lowest states are too close to rank with confidence.", "The gap depends on the order: in r²SCAN and on the same k-points, another state, with opposed spins and no net moment, has a gap that is 0.10 eV wider."]}, "run_times": {"this_property": ["r²SCAN finite-difference Γ-point phonons with their ground state (20 atoms, 144 k-points, spin-polarised): 1.9 h on 16 vCPUs (Intel Xeon).", "r²SCAN single point with Berry-phase polarisation, 30 runs (20 atoms, 210 k-points, spin-polarised): 7.1 to 30 min each on 16 vCPUs (Intel Xeon), summing to 9.7 h.", "r²SCAN single point with Berry-phase polarisation (20 atoms, 210 k-points, spin-polarised): 12 min on 32 vCPUs (Intel Xeon).", "HSE06 single point (20 atoms, 36 k-points, spin-polarised): 35 min on 16 vCPUs (Intel Xeon).", "HSE06 DFPT permittivity and Born charges with their ground state (20 atoms, 36 k-points, spin-polarised): 49 min on 32 vCPUs (Intel Xeon).", "Together these used 227 vCPU-hours."]}}